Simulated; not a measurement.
{"subject": "A step of wet etching: the In–O bond of In(OH)₂(H₂O)–OIn(OH)₂(H₂O), attacked in water by H₂O₂, keeping its O–O bond, with 3 further water molecules", "context": "The cluster is a free molecule that stands for one site of In₂O₃, with no lattice to hold it. A metal starts with at most four neighbours here, fewer than it has in many solids, and so may react far more easily than its film. Its levels include its uptake of water, which is taken to be fast, so they aren't like for like with a nonmetal's. It can take up only the case's own few waters, which it shares with any second metal, so it may still have too few. The etchant is met in peroxide baths. Clusters and etchants are crossed systematically, so this needn't be a workable etch, and one step's rate isn't a film's etch rate.", "cluster_smiles": "[OH][In]([OH])(<-[OH2])[O:2][In:1]([OH])([OH])<-[OH2]", "etchant_smiles": "[OH:3]O", "numbered_atoms": "1 is the centre, 2 leaves it, and 3 or an atom like it attacks. Protons on N, O, S and halogens are free to move, so the names are of the starting forms.", "total_charge": 0, "method": {"search": "A learned potential (OrbMol-v2), with a correction for the solvent that we fitted to DFT, searched at random for the complexes, intermediates and saddles, with protons passing directly or by way of the other molecules. It kept only paths on which the named etchant breaks the named bond, though a water may bind the centre too, and which leave the cluster's other bonds whole. So an attack by another of the molecules, on another bond or on a capping group may be faster. It also left out structures with a further bridge to a metal, which can be much lower. Most of that search ran on a quicker network that we taught to copy the potential, which then refined the lowest. A second search tried more of the waters on each metal, and other ways of sharing them and their protons, at the minima and saddles of the likelier paths, and a third did so again at those that then seemed to decide the barrier. DFT converged those that seemed clearly lower, and ωB97M-V chose among them. B3LYP-D4 binds each of a metal's ligands about 10 kJ/mol more weakly than ωB97M-V. That, and its liking for H₃O⁺, were then allowed for in choosing those forms, the paths and the side wells. All structures are closed shells, so no path by way of radicals, or of the solid's own electrons and holes, was searched.", "structures_and_vibrations": "B3LYP-D4 in PySCF, in a C-PCM continuum of water with SMD's radii (but at least 2 Å for metals), then converged the lowest candidates, followed each saddle downhill to both its ends by relaxations in short steps, and gave the vibrations, by differences of its forces. Its basis is def2-SVP on H to F, and def2-TZVP on heavier atoms without the main groups' f functions, with diffuse functions on N, chalcogens and halogens. Every structure, vibration and energy here is from DFT or beyond. ", "energies": "Final energies are single points by PySCF, in the def2-TZVPD basis with density fitting, in SMD's continuum of water at 25 °C, with SMD18's radii for Br and I and at least 2 Å for each metal. Elements past Kr have def2's scalar-relativistic core potentials, and there is no other relativity, no spin–orbit coupling and no counterpoise correction. The second continuum is C-PCM, with 1.2 times the van der Waals radii (1.32 Å for H, and at least 2.4 Å for metals) and no surface tensions. The values in a vacuum are on the same structures. There most ions with two or more negative charges don't bind their last electrons, which only the basis holds in. CCSD(T) is a composite estimate of its basis limit in a vacuum, with ωB97M-V's solvation energy added: Hartree–Fock in quadruple zeta, MP2's correlation extrapolated from triple and quadruple zeta (both by PySCF), and Psi4's DLPNO-CCSD(T) less its local MP2 in triple zeta, with its normal cut-offs, but for a tight one on pairs and looser ones on triples. The bases are jun-cc-pV(n+d)Z for H, B to F and Al to Cl, cc-pwCVnZ for the d block, and aug-cc-pwCVnZ less its highest diffuse shell for the heavier p block, with core potentials from Cu on. The d block's outer cores and the heavier p block's d shells are correlated, and other cores are frozen. On 14 small reactions of ours, the local approximation was 0.014 eV (0.6% of their mean size) from canonical CCSD(T) on average, and at most 0.04 eV (3%), and bound every complex a little too weakly.", "charges_and_bond_orders": "Charges, Wiberg's bond orders (both in intrinsic atomic orbitals) and frontier levels are ωB97M-V's in SMD. Atoms are numbered by their lines in that point's own structure, and angles are in degrees.", "free_energies": "A free energy adds to each method's energy the zero-point and thermal terms of a rigid rotor and harmonic oscillator, with Grimme's free-rotor entropy for soft modes, at 1 mol/L. Each state is the lowest arrangement that was found for it, with no symmetry number or entropy of conformers, so values are for one bond. Changes of conformer and of hydrogen bonds, the moves of protons away from an intermediate's centre or within the reactants' and products' complexes, and a metal's uptake of water are all taken to be fast.", "barriers_and_rates": "The barrier is the largest rise in free energy along the path, from the separate reactants, their complex, or any intermediate that is reached before that rise's top. B3LYP-D4, with estimated thermal terms, judges which minima off the path are so reached. But where such a minimum seemed deep enough to raise the barrier, and its way in lay within about 30 kJ/mol of that top, ωB97M-V at 25 °C settles it for all methods. Every method's barrier is along the path that is lowest by ωB97M-V, which needn't be its own lowest. Rates are Eyring's, with no tunnelling or recrossing. The continuum is that of pure water at 25 °C at every temperature, which is a rough stand-in for a hot or concentrated bath, and its own entropy is counted in the energy. Bringing molecules together costs a gas's entropy here, so a barrier from the separate reactants probably grows too fast with temperature, by roughly 15 kJ/mol in 100 K, and these rates give no reliable activation energy."}, "known_errors": "These calculations missed their check against measurements, in every method. On 31 measured rates of molecules in water, ωB97M-V's barriers are 13 kJ/mol (17%) off on average, which is over a hundredfold in rate. It orders 49 of 53 clearly different pairs of molecules' rates rightly, but its differences are about as far off as the measured ones are large. Against 19 etch rates of Si, Ge and their compounds, each taken as one site's barrier, it's 27 kJ/mol (30%) off, and orders only 16 of 21 clear pairs rightly, so it doesn't predict selectivities. Its 22 activation energies are 30 kJ/mol (51%) too low on average. No molecule tested an oxidation, fluoride's attack on Si, or any bond of Si or Ge but Si–O, and nothing tested HfO₂, ZrO₂, a low-k film or any III–V compound but AlN. For metals, ωB97M-V's barriers are 15 kJ/mol (29%) too low on average for eight exchanges on dissolved Al and Ga. Against nine etch rates of metals' oxides they are 44 (54%) too low, and order only 8 of 14 clear pairs rightly. In our own tests, three new searches in place of the one, with an earlier and less thorough way of following them up, moved 102 barriers by 4 kJ/mol (6%) on average, 13 of them by over 10, and by at most 26. Converging and vibrating the structures again in a triple-zeta basis on every atom moved 21 smaller cases' barriers by 1.2 kJ/mol (1.4%) on average, and by at most 4. The forces leave out the grid's response. Adding it, on a finer grid, moved 34 structures' free energies by 0.3 kJ/mol on average (0.4% of a typical barrier), and by at most 3.", "separate_reactants": {"about": "The zero of every level is the cluster alone at 1 mol/L, and the etchant together with its waters at 1 mol/L, each in the continuum. The cluster's form has OH(In) and OH(In)(In) in place of the named form's O(In)(In) and OH₂(In), since none was found that is clearly lower by ωB97M-V. Its metal has taken up no more water there, so the other levels include any that it then binds.", "cluster": {"centre": "In6", "centre's_charge": 1.66, "centre's_neighbours": [{"atoms": "In6–O5", "group": "OH(In), which leaves", "length_ang": 2.16, "bond_order": 0.38, "charge": -0.91, "hydrogen_bonds_accepted": 0}, {"atoms": "In6–O7", "group": "OH", "length_ang": 2.063, "bond_order": 0.56, "charge": -0.96, "hydrogen_bonds_accepted": 1, "angle_from_the_leaving_atom": 94}, {"atoms": "In6–O8", "group": "OH", "length_ang": 2.091, "bond_order": 0.5, "charge": -0.92, "hydrogen_bonds_accepted": 1, "angle_from_the_leaving_atom": 99}, {"atoms": "In6–O9", "group": "OH", "length_ang": 2.041, "bond_order": 0.64, "charge": -0.98, "hydrogen_bonds_accepted": 0, "angle_from_the_leaving_atom": 112}], "highest_filled_eV": -10.6, "lowest_empty_eV": -0.136}, "etchant_with_its_waters": {"molecules": "H₂O₂ + 3 H₂O", "highest_filled_eV": -10.452}}, "mechanism": "binding first: the metal takes a new group, beside its waters or in place of one, and the bond breaks afterwards", "lowest_path_found": [{"point": "the reactants' complex", "molecules": "In₂H₁₄O₁₀ + H₂O₂", "free_energy_at_25_C_kJ_per_mol": {"ωB97M-V": -50.1, "PBE0-D3(BJ)": -35.4, "r²SCAN-D4": -60.6, "LC-ωPBE-D3(BJ)": -41.6, "ωB97M-V in C-PCM": -71.6}, "energy_without_thermal_terms_by_ωB97M-V_kJ_per_mol": -116.8, "centre": "In6", "centre's_charge": 1.59, "centre's_neighbours": [{"atoms": "In6–O5", "group": "OH(In), which leaves", "length_ang": 2.173, "bond_order": 0.38, "charge": -0.9, "hydrogen_bonds_accepted": 0}, {"atoms": "In6–O7", "group": "OH", "length_ang": 2.087, "bond_order": 0.5, "charge": -0.93, "hydrogen_bonds_accepted": 1, "angle_from_the_leaving_atom": 92}, {"atoms": "In6–O8", "group": "OH", "length_ang": 2.065, "bond_order": 0.59, "charge": -1.0, "hydrogen_bonds_accepted": 0, "angle_from_the_leaving_atom": 99}, {"atoms": "In6–O13", "group": "OH₂", "length_ang": 2.379, "bond_order": 0.22, "charge": -0.72, "hydrogen_bonds_accepted": 0, "angle_from_the_leaving_atom": 178}, {"atoms": "In6–O14", "group": "OH", "length_ang": 2.103, "bond_order": 0.46, "charge": -0.91, "hydrogen_bonds_accepted": 2, "angle_from_the_leaving_atom": 90}]}, {"point": "saddle 1", "what": "Between the two ends of its descents, In6–O10 forms and H23 moves from O10 to O4.", "unstable_mode_per_cm": "594i", "that_mode_mostly_changes": ["O10–H23", "O4–H23"], "free_energy_at_25_C_kJ_per_mol": {"ωB97M-V": -26.1, "PBE0-D3(BJ)": -5.1, "r²SCAN-D4": -46.8, "LC-ωPBE-D3(BJ)": -12.6, "ωB97M-V in C-PCM": -52.9}, "energy_without_thermal_terms_by_ωB97M-V_kJ_per_mol": -90.1, "centre": "In6", "centre's_charge": 1.53, "centre's_neighbours": [{"atoms": "In6–O5", "group": "OH(In), which leaves", "length_ang": 2.184, "bond_order": 0.36, "charge": -0.91, "hydrogen_bonds_accepted": 0}, {"atoms": "In6–O7", "group": "OH₂", "length_ang": 2.365, "bond_order": 0.22, "charge": -0.72, "hydrogen_bonds_accepted": 0, "angle_from_the_leaving_atom": 92}, {"atoms": "In6–O8", "group": "OH", "length_ang": 2.197, "bond_order": 0.38, "charge": -0.9, "hydrogen_bonds_accepted": 2, "angle_from_the_leaving_atom": 86}, {"atoms": "In6–O10", "group": "O(O)", "length_ang": 2.362, "bond_order": 0.26, "charge": -0.5, "hydrogen_bonds_accepted": 1, "angle_from_the_leaving_atom": 77}, {"atoms": "In6–O12", "group": "OH", "length_ang": 2.132, "bond_order": 0.46, "charge": -0.97, "hydrogen_bonds_accepted": 1, "angle_from_the_leaving_atom": 151}, {"atoms": "In6–O14", "group": "OH", "length_ang": 2.099, "bond_order": 0.54, "charge": -1.02, "hydrogen_bonds_accepted": 0, "angle_from_the_leaving_atom": 100}], "other_changing_bonds": [{"atoms": "O4–H23", "length_ang": 1.182, "bond_order": 0.45}, {"atoms": "O10–H23", "length_ang": 1.242, "bond_order": 0.39}]}, {"point": "intermediate 1", "what": "an intermediate with the bond whole, and a new group other than water on the metal", "molecules": "In₂H₁₄O₁₁ + H₂O", "free_energy_at_25_C_kJ_per_mol": {"ωB97M-V": -53.0, "PBE0-D3(BJ)": -41.5, "r²SCAN-D4": -69.8, "LC-ωPBE-D3(BJ)": -46.3, "ωB97M-V in C-PCM": -73.8}, "energy_without_thermal_terms_by_ωB97M-V_kJ_per_mol": -118.2, "centre": "In6", "centre's_charge": 1.55, "centre's_neighbours": [{"atoms": "In6–O5", "group": "OH(In), which leaves", "length_ang": 2.198, "bond_order": 0.35, "charge": -0.9, "hydrogen_bonds_accepted": 0}, {"atoms": "In6–O8", "group": "OH", "length_ang": 2.127, "bond_order": 0.47, "charge": -0.97, "hydrogen_bonds_accepted": 1, "angle_from_the_leaving_atom": 162}, {"atoms": "In6–O9", "group": "OH₂", "length_ang": 2.339, "bond_order": 0.23, "charge": -0.72, "hydrogen_bonds_accepted": 0, "angle_from_the_leaving_atom": 84}, {"atoms": "In6–O10", "group": "O(O)", "length_ang": 2.205, "bond_order": 0.37, "charge": -0.56, "hydrogen_bonds_accepted": 1, "angle_from_the_leaving_atom": 81}, {"atoms": "In6–O12", "group": "OH", "length_ang": 2.106, "bond_order": 0.49, "charge": -0.94, "hydrogen_bonds_accepted": 1, "angle_from_the_leaving_atom": 92}, {"atoms": "In6–O14", "group": "OH₂", "length_ang": 2.282, "bond_order": 0.28, "charge": -0.75, "hydrogen_bonds_accepted": 0, "angle_from_the_leaving_atom": 96}]}, {"point": "saddle 2", "what": "Between the two ends of its descents, In6–O5 breaks.", "unstable_mode_per_cm": "100i", "that_mode_mostly_changes": ["O5–In6"], "free_energy_at_25_C_kJ_per_mol": {"ωB97M-V": -14.6, "PBE0-D3(BJ)": -6.1, "r²SCAN-D4": -32.8, "LC-ωPBE-D3(BJ)": -7.4, "ωB97M-V in C-PCM": -33.1}, "energy_without_thermal_terms_by_ωB97M-V_kJ_per_mol": -87.8, "centre": "In6", "centre's_charge": 1.56, "centre's_neighbours": [{"atoms": "In6–O5", "group": "OH(In), which leaves", "length_ang": 2.924, "bond_order": 0.09, "charge": -0.91, "hydrogen_bonds_accepted": 1}, {"atoms": "In6–O4", "group": "OH", "length_ang": 2.075, "bond_order": 0.58, "charge": -1.0, "hydrogen_bonds_accepted": 0, "angle_from_the_leaving_atom": 165}, {"atoms": "In6–O7", "group": "OH₂", "length_ang": 2.258, "bond_order": 0.28, "charge": -0.75, "hydrogen_bonds_accepted": 0, "angle_from_the_leaving_atom": 91}, {"atoms": "In6–O8", "group": "OH", "length_ang": 2.091, "bond_order": 0.51, "charge": -0.94, "hydrogen_bonds_accepted": 1, "angle_from_the_leaving_atom": 76}, {"atoms": "In6–O9", "group": "OH₂", "length_ang": 2.303, "bond_order": 0.26, "charge": -0.75, "hydrogen_bonds_accepted": 0, "angle_from_the_leaving_atom": 57}, {"atoms": "In6–O11", "group": "O(O)", "length_ang": 2.147, "bond_order": 0.43, "charge": -0.55, "hydrogen_bonds_accepted": 1, "angle_from_the_leaving_atom": 80}]}, {"point": "the products' complex", "molecules": "InH₉O₇ + InH₇O₅", "free_energy_at_25_C_kJ_per_mol": {"ωB97M-V": -22.9, "PBE0-D3(BJ)": -12.6, "r²SCAN-D4": -43.5, "LC-ωPBE-D3(BJ)": -15.1, "ωB97M-V in C-PCM": -48.5}, "energy_without_thermal_terms_by_ωB97M-V_kJ_per_mol": -87.4, "centre": "In6", "centre's_charge": 1.55, "centre's_neighbours": [{"atoms": "In6–O5", "group": "OH₂(In), which leaves", "length_ang": 4.211, "bond_order": 0, "charge": -0.77, "hydrogen_bonds_accepted": 0}, {"atoms": "In6–O7", "group": "OH₂", "length_ang": 2.37, "bond_order": 0.22, "charge": -0.72, "hydrogen_bonds_accepted": 0}, {"atoms": "In6–O8", "group": "OH", "length_ang": 2.129, "bond_order": 0.46, "charge": -0.91, "hydrogen_bonds_accepted": 1}, {"atoms": "In6–O9", "group": "OH", "length_ang": 2.083, "bond_order": 0.56, "charge": -1.01, "hydrogen_bonds_accepted": 0}, {"atoms": "In6–O11", "group": "O(O)", "length_ang": 2.165, "bond_order": 0.41, "charge": -0.56, "hydrogen_bonds_accepted": 1}, {"atoms": "In6–O12", "group": "OH₂", "length_ang": 2.329, "bond_order": 0.24, "charge": -0.74, "hydrogen_bonds_accepted": 0}, {"atoms": "In6–O14", "group": "OH₂", "length_ang": 2.233, "bond_order": 0.31, "charge": -0.76, "hydrogen_bonds_accepted": 0}]}], "barrier": {"at_25_C_kJ_per_mol": {"ωB97M-V": 38.4, "PBE0-D3(BJ)": 35.5, "r²SCAN-D4": 37.0, "LC-ωPBE-D3(BJ)": 38.9, "ωB97M-V in C-PCM": 40.7}, "range_over_the_methods_kJ_per_mol": 5.2, "that_range_as_percent_of_ωB97M-V's_barrier": 14, "by_ωB97M-V_it_runs": "from intermediate 1 to saddle 2", "its_parts_by_ωB97M-V_kJ_per_mol": {"energy_in_a_vacuum": 28.0, "the_continuum": 2.4, "zero_point_energy": 3.6, "thermal_enthalpy": -3.7, "minus_T_times_entropy": 8.1}, "the_same_rise_by_the_structures'_B3LYP-D4_kJ_per_mol": 32.9}, "rates": [{"celsius": 25, "barrier_by_ωB97M-V_kJ_per_mol": 38.4, "log10_of_the_rate_per_second_with_1_mol_per_L_of_etchant": {"ωB97M-V": 6.1, "PBE0-D3(BJ)": 6.6, "r²SCAN-D4": 6.3, "LC-ωPBE-D3(BJ)": 6.0, "ωB97M-V in C-PCM": 5.7}}, {"celsius": 80, "barrier_by_ωB97M-V_kJ_per_mol": 39.6, "log10_of_the_rate_per_second_with_1_mol_per_L_of_etchant": {"ωB97M-V": 7.0, "PBE0-D3(BJ)": 7.4, "r²SCAN-D4": 7.2, "LC-ωPBE-D3(BJ)": 6.9, "ωB97M-V in C-PCM": 6.7}}], "another_path": {"mechanism": "binding first: the metal takes a new group, beside its waters or in place of one, and the bond breaks afterwards", "points": ["the reactants' complex", {"point": "saddle 3", "what": "Between the two ends of its descents, In6–O10 forms.", "unstable_mode_per_cm": "89i", "that_mode_mostly_changes": ["In6–O10"], "free_energy_at_25_C_kJ_per_mol": {"ωB97M-V": -35.3, "PBE0-D3(BJ)": -24.4, "r²SCAN-D4": -49.1, "LC-ωPBE-D3(BJ)": -26.6, "ωB97M-V in C-PCM": -58.7}, "energy_without_thermal_terms_by_ωB97M-V_kJ_per_mol": -109.5, "centre": "In6", "centre's_charge": 1.56, "centre's_neighbours": [{"atoms": "In6–O5", "group": "OH(In), which leaves", "length_ang": 2.189, "bond_order": 0.36, "charge": -0.9, "hydrogen_bonds_accepted": 0}, {"atoms": "In6–O7", "group": "OH", "length_ang": 2.121, "bond_order": 0.44, "charge": -0.89, "hydrogen_bonds_accepted": 2, "angle_from_the_leaving_atom": 88}, {"atoms": "In6–O8", "group": "OH", "length_ang": 2.076, "bond_order": 0.57, "charge": -1.01, "hydrogen_bonds_accepted": 0, "angle_from_the_leaving_atom": 106}, {"atoms": "In6–O9", "group": "OH₂", "length_ang": 2.35, "bond_order": 0.23, "charge": -0.72, "hydrogen_bonds_accepted": 0, "angle_from_the_leaving_atom": 157}, {"atoms": "In6–O10", "group": "OH(O)", "length_ang": 2.902, "bond_order": 0.09, "charge": -0.43, "hydrogen_bonds_accepted": 1, "angle_from_the_leaving_atom": 93}, {"atoms": "In6–O14", "group": "OH", "length_ang": 2.105, "bond_order": 0.48, "charge": -0.92, "hydrogen_bonds_accepted": 1, "angle_from_the_leaving_atom": 87}]}, {"point": "intermediate 2", "what": "an intermediate with the bond whole, and a new group other than water on the metal", "molecules": "In₂H₁₄O₁₁ + H₂O", "free_energy_at_25_C_kJ_per_mol": {"ωB97M-V": -50.9, "PBE0-D3(BJ)": -40.6, "r²SCAN-D4": -66.3, "LC-ωPBE-D3(BJ)": -44.8, "ωB97M-V in C-PCM": -73.0}, "energy_without_thermal_terms_by_ωB97M-V_kJ_per_mol": -116.2, "centre": "In6", "centre's_charge": 1.55, "centre's_neighbours": [{"atoms": "In6–O5", "group": "OH(In), which leaves", "length_ang": 2.203, "bond_order": 0.34, "charge": -0.9, "hydrogen_bonds_accepted": 0}, {"atoms": "In6–O7", "group": "OH", "length_ang": 2.117, "bond_order": 0.46, "charge": -0.92, "hydrogen_bonds_accepted": 1, "angle_from_the_leaving_atom": 88}, {"atoms": "In6–O8", "group": "OH", "length_ang": 2.094, "bond_order": 0.54, "charge": -1.02, "hydrogen_bonds_accepted": 0, "angle_from_the_leaving_atom": 99}, {"atoms": "In6–O9", "group": "OH₂", "length_ang": 2.366, "bond_order": 0.23, "charge": -0.72, "hydrogen_bonds_accepted": 0, "angle_from_the_leaving_atom": 172}, {"atoms": "In6–O10", "group": "OH(O)", "length_ang": 2.443, "bond_order": 0.2, "charge": -0.42, "hydrogen_bonds_accepted": 0, "angle_from_the_leaving_atom": 95}, {"atoms": "In6–O14", "group": "OH", "length_ang": 2.134, "bond_order": 0.42, "charge": -0.89, "hydrogen_bonds_accepted": 2, "angle_from_the_leaving_atom": 90}]}, {"point": "saddle 4", "what": "Between the two ends of its descents, In6–O5 breaks and H23 moves from O11 to O3.", "unstable_mode_per_cm": "100i", "that_mode_mostly_changes": ["O5–In6"], "free_energy_at_25_C_kJ_per_mol": {"ωB97M-V": -10.3, "PBE0-D3(BJ)": -6.3, "r²SCAN-D4": -32.0, "LC-ωPBE-D3(BJ)": -6.4, "ωB97M-V in C-PCM": -29.3}, "energy_without_thermal_terms_by_ωB97M-V_kJ_per_mol": -74.9, "centre": "In6", "centre's_charge": 1.56, "centre's_neighbours": [{"atoms": "In6–O5", "group": "OH(In), which leaves", "length_ang": 2.949, "bond_order": 0.08, "charge": -0.91, "hydrogen_bonds_accepted": 1}, {"atoms": "In6–O4", "group": "OH", "length_ang": 2.08, "bond_order": 0.57, "charge": -1.01, "hydrogen_bonds_accepted": 0, "angle_from_the_leaving_atom": 156}, {"atoms": "In6–O7", "group": "OH", "length_ang": 2.135, "bond_order": 0.42, "charge": -0.88, "hydrogen_bonds_accepted": 2, "angle_from_the_leaving_atom": 83}, {"atoms": "In6–O8", "group": "OH", "length_ang": 2.093, "bond_order": 0.5, "charge": -0.93, "hydrogen_bonds_accepted": 1, "angle_from_the_leaving_atom": 72}, {"atoms": "In6–O9", "group": "OH₂", "length_ang": 2.315, "bond_order": 0.25, "charge": -0.75, "hydrogen_bonds_accepted": 0, "angle_from_the_leaving_atom": 57}, {"atoms": "In6–O11", "group": "O(O)", "length_ang": 2.221, "bond_order": 0.35, "charge": -0.54, "hydrogen_bonds_accepted": 1, "angle_from_the_leaving_atom": 98}], "other_changing_bonds": [{"atoms": "O3–H23", "length_ang": 1.079, "bond_order": 0.57}, {"atoms": "O11–H23", "length_ang": 1.391, "bond_order": 0.26}]}, "the products' complex"], "barrier_at_25_C_kJ_per_mol": {"ωB97M-V": 42.7, "PBE0-D3(BJ)": 35.3, "r²SCAN-D4": 37.9, "LC-ωPBE-D3(BJ)": 39.9, "ωB97M-V in C-PCM": 44.4}}, "net_reaction": {"about": "That bond's reaction with the neutral reagent, between separate molecules in the continuum with no explicit water, each at 1 mol/L but for water, which is pure. The form of [OH][In]([OH])(<-[OH2])[O][In]([OH])([OH])<-[OH2] that is used has OH(In) and OH(In)(In) in place of the named form's O(In)(In) and OH₂(In), since none was found that is clearly lower by ωB97M-V. Against eight measured equilibria, ωB97M-V's net reactions are 28 kJ/mol (109%) too favourable for the four in which HF replaces a borate's OH, and 6 (47%) off on average for the rest.", "smiles": "OO + [OH][In]([OH])(<-[OH2])[O][In]([OH])([OH])<-[OH2] >> O[O][In]([OH])([OH])<-[OH2] + [OH][In]([OH])([OH])<-[OH2]", "free_energy_at_25_C_kJ_per_mol": {"ωB97M-V": 43.7, "PBE0-D3(BJ)": 47.5, "r²SCAN-D4": 45.9, "LC-ωPBE-D3(BJ)": 47.7, "CCSD(T)": 43.4, "ωB97M-V in C-PCM": 53.2}, "energy_without_thermal_terms_by_ωB97M-V_kJ_per_mol": 65.1}, "other_saddles_or_held_points": {"about": "These are the structures' own B3LYP-D4 energies, with no thermal terms, above the reactants' complex. None is on the paths above.", "list": [{"between": ["intermediate 2", "intermediate 1"], "is_a_saddle": true, "energy_kJ_per_mol": 30.0, "changing_bonds_ang": ["O–H 1.25", "O–H 1.21", "O–H 1.21", "O–H 1.18"]}, {"between": ["intermediate 1", "an intermediate with the bond whole, and a new group other than water on the metal"], "is_a_saddle": true, "energy_kJ_per_mol": 52.5, "changing_bonds_ang": ["O–H 1.22", "O–H 1.40", "O–H 1.08", "O–H 1.20"]}, {"between": ["the products' complex", "an intermediate with the bond whole, and a new group other than water on the metal"], "is_a_saddle": true, "energy_kJ_per_mol": 55.1, "changing_bonds_ang": ["O–In 3.23"]}]}, "starts_in_the_search": 10263, "series": ["M(OH)₂(H₂O)–OM(OH)₂(H₂O), in which what changes is the element M", "In(OH)₂(H₂O) bound to a metal through O, in which what changes is the group that leaves", "In(OH)₂(H₂O)–OIn(OH)₂(H₂O) with each etchant"], "structures_ang": {"the separate cluster": ["O 0.322 1.838 3.271", "In 0.537 1.237 1.348", "O 1.541 2.060 -0.217", "O 1.267 -0.824 1.585", "O -1.245 0.577 0.370", "In -0.916 -0.709 -1.333", "O 0.227 0.681 -2.341", "O 0.391 -2.078 -0.445", "O -2.656 -1.521 -2.023", "H 0.375 2.805 3.319", "H 1.168 1.620 -1.017", "H 0.954 -1.406 0.780", "H 2.234 -0.898 1.639", "H 0.788 0.245 -3.000", "H -0.058 -2.907 -0.220", "H -1.901 0.219 0.989", "H -3.028 -0.939 -2.705"], "the reactants' complex": ["O 2.576 -0.034 -0.173", "In 1.070 0.083 1.569", "O -0.562 0.084 2.916", "O 0.280 1.912 0.448", "O -0.024 -1.215 0.238", "In -0.648 -0.746 -1.791", "O -2.551 -0.162 -1.164", "O -0.275 -2.570 -2.684", "O 2.577 1.087 2.600", "O -2.776 0.930 1.870", "O -2.405 1.641 0.667", "O 2.024 -1.924 2.300", "O -1.365 -0.161 -3.982", "O 0.803 0.771 -1.903", "H 3.307 0.593 -0.052", "H -0.348 0.606 3.704", "H 0.436 1.706 -0.514", "H -1.529 0.791 -4.087", "H -2.507 0.934 -0.066", "H 0.113 -3.166 -2.025", "H -0.708 1.899 0.559", "H 2.224 1.403 3.445", "H -1.883 0.624 2.261", "H -0.707 -0.381 -4.663", "H 1.411 -2.678 2.280", "H 2.350 -1.880 3.215", "H -0.745 -1.648 0.720", "H -3.111 0.087 -1.915", "H 2.057 0.290 -0.975", "H 0.917 1.125 -2.797"], "saddle 1": ["O 0.958 1.710 0.251", "In 0.951 -0.114 1.626", "O 1.500 -1.445 3.115", "O -0.957 0.743 2.226", "O -0.187 -1.414 0.293", "In -0.863 -0.548 -1.595", "O -3.033 -1.449 -1.324", "O 1.198 0.184 -1.800", "O 2.271 1.349 2.801", "O -1.950 0.790 0.020", "O -1.730 2.176 -0.381", "O -1.679 1.065 -2.726", "O 2.701 -0.524 0.202", "O -0.698 -2.215 -2.860", "H 0.057 2.097 0.143", "H 1.030 -2.281 2.977", "H -1.448 0.149 2.815", "H 2.967 -1.457 0.231", "H -3.460 -1.015 -0.567", "H -1.033 1.357 -3.384", "H 2.216 1.239 3.765", "H 2.065 2.283 2.628", "H -1.509 0.761 1.180", "H -1.709 2.032 -1.380", "H -3.042 -2.399 -1.120", "H 1.422 0.478 -2.695", "H 0.332 -2.210 0.098", "H 2.281 -0.372 -0.707", "H 1.133 1.303 -0.662", "H 0.218 -2.270 -3.170"], "intermediate 1": ["O 2.381 0.721 0.973", "In 0.743 0.078 2.087", "O 0.473 0.109 4.118", "O -0.094 2.147 1.844", "O -0.785 -0.561 0.757", "In -0.857 0.221 -1.296", "O 1.709 -2.716 -0.533", "O -1.392 1.373 -3.002", "O -3.025 -0.657 -1.313", "O -1.562 2.003 -0.204", "O -1.418 3.174 -1.066", "O -0.061 -1.558 -2.092", "O 1.572 -2.057 2.007", "O 1.269 1.049 -1.326", "H 3.056 0.027 0.933", "H 0.818 -0.711 4.504", "H -0.643 2.425 2.594", "H 1.010 -2.709 2.455", "H 1.025 -2.265 -1.128", "H -0.773 -2.182 -2.295", "H -3.449 -0.620 -0.439", "H -3.622 -0.174 -1.908", "H -0.708 2.166 1.001", "H -1.418 2.733 -1.964", "H 2.571 -2.461 -0.894", "H -0.664 1.384 -3.640", "H -0.794 -1.530 0.721", "H 1.619 -2.342 1.038", "H 1.764 0.931 -0.438", "H 1.255 2.004 -1.496"], "saddle 2": ["O -0.484 -1.865 -1.120", "In -1.271 0.033 -1.561", "O -2.660 0.261 -3.055", "O 1.290 -0.814 3.726", "O -0.641 1.488 -0.215", "In 0.654 -0.058 1.901", "O 1.568 -1.444 0.371", "O 2.118 1.298 1.278", "O -0.747 1.717 2.336", "O -1.114 -2.482 1.425", "O -1.230 -1.083 1.798", "O -2.879 -0.266 0.017", "O 2.528 1.343 -1.326", "O 0.535 0.563 -2.866", "H -0.418 -2.442 -1.896", "H -2.204 0.468 -3.885", "H 2.147 -0.420 3.949", "H 2.365 1.344 -0.330", "H 1.836 -2.285 0.775", "H 1.892 2.188 1.588", "H 2.826 2.239 -1.542", "H -0.921 1.824 1.347", "H 0.840 -1.679 -0.303", "H -0.957 -2.420 0.444", "H -3.489 -0.993 -0.185", "H -2.312 -0.577 0.809", "H -1.590 1.453 2.740", "H 0.153 1.944 -0.533", "H 1.312 0.850 -2.291", "H 0.851 -0.184 -3.398"], "the products' complex": ["O -1.917 -1.635 0.887", "In -1.001 -0.356 2.291", "O -1.886 -0.603 4.138", "O 0.399 1.192 2.475", "O 0.812 -1.713 2.182", "In 0.717 0.058 -1.636", "O -0.228 1.310 -3.413", "O 1.683 -1.021 -0.076", "O 1.478 -0.984 -3.272", "O 0.644 2.440 0.222", "O -0.288 1.649 -0.567", "O 2.382 1.687 -1.606", "O -2.138 1.252 1.156", "O -1.233 -1.019 -1.475", "H -1.641 -2.549 1.057", "H -2.587 -1.269 4.072", "H 1.237 0.831 2.801", "H -2.947 0.905 0.747", "H -0.602 0.765 -4.124", "H 2.617 -0.770 -0.025", "H -1.488 1.445 0.388", "H 2.013 -1.720 -2.940", "H 2.027 2.173 -0.814", "H 0.626 1.960 1.122", "H 3.250 1.341 -1.344", "H -0.956 1.876 -3.108", "H 1.212 -1.472 1.247", "H 0.573 -2.653 2.144", "H -1.505 -1.299 -0.511", "H -1.254 -1.823 -2.017"], "saddle 3": ["O 0.667 0.198 -2.622", "In 0.005 1.726 -1.365", "O -3.033 0.634 0.866", "O 2.196 2.052 -0.851", "O -0.176 1.321 0.717", "In 0.601 -0.588 1.454", "O -1.360 -1.379 1.286", "O 0.822 -0.369 3.507", "O 1.287 -2.832 1.336", "O 0.287 -1.863 -1.133", "O -1.155 -1.978 -1.216", "O -0.623 3.568 -1.996", "O -2.013 0.687 -1.629", "O 2.440 -0.053 0.579", "H 1.609 0.314 -2.818", "H -2.542 -0.198 1.125", "H 2.340 2.826 -0.283", "H -1.793 -0.274 -1.685", "H -1.487 -2.134 1.879", "H 1.722 -0.069 3.702", "H 1.162 -3.022 0.386", "H 2.236 -2.960 1.504", "H 0.484 -1.073 -1.754", "H -1.388 -1.827 -0.239", "H 0.097 4.208 -1.892", "H -3.959 0.503 1.116", "H -1.108 1.402 0.982", "H -2.526 0.751 -0.778", "H 2.384 1.221 -0.263", "H 2.822 -0.793 0.084"], "intermediate 2": ["O 0.031 3.847 -1.870", "In -0.072 1.881 -1.298", "O -3.153 -0.016 0.506", "O -2.351 1.878 -1.136", "O -0.046 1.233 0.718", "In 0.801 -0.725 1.267", "O 2.657 -0.040 0.512", "O 0.973 -0.456 3.337", "O 1.659 -2.913 1.534", "O 0.642 -1.677 -0.977", "O -0.476 -2.591 -1.046", "O -0.033 0.209 -2.548", "O 2.169 1.723 -1.238", "O -1.153 -1.580 1.224", "H -0.859 4.230 -1.863", "H -2.404 -0.606 0.826", "H -2.802 1.750 -1.986", "H 2.599 2.549 -0.965", "H 3.170 -0.776 0.146", "H 1.815 -0.020 3.534", "H 1.844 -3.342 0.682", "H 2.502 -2.928 2.016", "H 0.367 -0.929 -1.639", "H -0.934 -2.355 -0.176", "H -0.922 0.021 -2.885", "H -3.540 0.369 1.306", "H -0.933 1.303 1.106", "H 2.429 1.004 -0.530", "H -2.675 1.141 -0.526", "H -1.303 -2.183 1.967"], "saddle 4": ["O -2.377 0.108 -3.373", "In -1.077 0.079 -1.793", "O -0.149 -1.818 -1.316", "O 0.803 -0.135 3.971", "O -0.462 1.554 -0.478", "In 0.386 0.105 1.948", "O -1.634 -0.585 1.912", "O 2.093 0.853 0.995", "O -0.475 2.254 1.996", "O -0.258 -2.834 1.599", "O 0.681 -1.886 1.008", "O 0.775 0.396 -3.087", "O 2.770 0.105 -1.428", "O -2.710 -0.364 -0.355", "H -1.874 0.188 -4.198", "H 0.577 -2.043 -1.919", "H 1.643 0.297 4.185", "H 3.572 0.605 -1.642", "H -2.148 -0.253 2.663", "H 2.856 0.675 1.566", "H 2.512 0.393 -0.494", "H -0.662 2.219 1.010", "H 0.252 -1.844 -0.315", "H -1.016 -2.232 1.817", "H 1.588 0.339 -2.485", "H 0.801 1.274 -3.500", "H -1.339 2.289 2.438", "H 0.391 1.902 -0.780", "H -3.195 -1.181 -0.551", "H -2.324 -0.462 0.606"]}, "run_times": ["search by a learned potential (OrbMol-v2) plus a model of solvation (30 atoms): 1,310 s on 32 vCPUs (AMD EPYC).", "convergence of saddles, with the descents to their ends, by B3LYP-D4 in C-PCM water, in PySCF, 12 runs (30 atoms): 463 to 1,489 s each on 16 vCPUs (AMD EPYC, Intel Xeon).", "relaxation of the lowest candidates by B3LYP-D4 in C-PCM water, in PySCF, 8 runs (30 atoms): 169 to 722 s each on 16 vCPUs (AMD EPYC, Intel Xeon).", "search by a learned potential (OrbMol-v2) plus a model of solvation, 8 runs (11 to 30 atoms): 74 to 1,657 s each on 16 vCPUs (AMD EPYC, Intel Xeon).", "vibrations by B3LYP-D4 in C-PCM water, in PySCF, 8 runs (30 atoms): 876 to 1,699 s each on 32 vCPUs (AMD EPYC, Intel Xeon).", "def2-TZVPD single points in PySCF, in four functionals in SMD water, and in ωB97M-V also in C-PCM and a vacuum, 19 runs (30 atoms): 807 to 1,497 s each on 8 vCPUs (AMD EPYC, Intel Xeon).", "relaxation of the lowest candidates by B3LYP-D4 in C-PCM water, in PySCF, 2 runs (17 atoms): 216 to 218 s each on 8 vCPUs (AMD EPYC, Intel Xeon).", "vibrations by B3LYP-D4 in C-PCM water, in PySCF, 2 runs (17 atoms): 328 to 355 s each on 16 vCPUs (AMD EPYC).", "def2-TZVPD single points in PySCF, in four functionals in SMD water, and in ωB97M-V also in C-PCM and a vacuum, 6 runs (4 to 17 atoms): 22 to 475 s each on 4 vCPUs (AMD EPYC, Intel Xeon).", "relaxation of the lowest candidates by B3LYP-D4 in C-PCM water, in PySCF, 4 runs (4 to 13 atoms): 19 to 154 s each on 4 vCPUs (AMD EPYC, Intel Xeon).", "vibrations by B3LYP-D4 in C-PCM water, in PySCF, 4 runs (4 to 13 atoms): 13 to 196 s each on 4 vCPUs (AMD EPYC, Intel Xeon).", "search by a learned potential (OrbMol-v2) plus a model of solvation, 2 runs (4 to 10 atoms): 60 to 211 s each on 4 vCPUs (AMD EPYC)."]}